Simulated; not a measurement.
{"formula": "N2H9InP2O8", "space_group": "Fdd2", "property": "shifts of the vibrations at Γ with pressure", "method": {"name": "harmonic modes at Γ, from force constants by perturbation theory in r²SCAN, in cells with 2% less and more volume, with the shape and atoms relaxed", "program": "The DFT code, with our own scripts for the modes and their slopes", "known_error": "In our tests on 14 insulators without moments, half of 62 measured slopes, all under 10 cm⁻¹ per GPa, were met within 0.4, and nine in ten within 1.1."}, "notes": ["A Grüneisen parameter is −d ln ν/d ln V, and a slope is that times the frequency over the bulk modulus, both at zero pressure and 0 K.", "A line whose frequency is imaginary or zero is given no shift.", "In our tests, two codes' Grüneisen parameters differed by up to 0.15 for lines above 170 cm⁻¹, and mostly by up to 0.4 for those from 90 to 150, and none under 90 was compared. For a line near 90 cm⁻¹ that pressure softens fast, they were −5.9 and −4.4.", "Polar modes are taken at their transverse frequencies.", "A negative frequency is an imaginary one.", "The remaining notes are on the crystal's structure and ground state.", "The gap in r²SCAN is typically 20 to 30% too narrow, by our tests."], "caution": "Some of these results are doubtful; see the notes after them.", "values": {"highest_mode_slope_cm-1_per_GPa": null, "highest_mode_gruneisen_parameter": null, "least_gruneisen_parameter_of_modes_from_50_cm-1": null, "modes": [{"frequency_cm-1": -488, "symmetry": "B2", "allowed_in": "Raman and infrared", "gruneisen_parameter": null, "slope_cm-1_per_GPa": null, "kinetic_energy_and_motion": "H 61%, P 23%; stretches O–H antisymmetrically"}, {"frequency_cm-1": -409, "symmetry": "B1", "allowed_in": "Raman and infrared", "gruneisen_parameter": null, "slope_cm-1_per_GPa": null, "kinetic_energy_and_motion": "H 51%, P 25%"}, {"frequency_cm-1": 63, "symmetry": "A2", "allowed_in": "Raman", "gruneisen_parameter": null, "slope_cm-1_per_GPa": null, "kinetic_energy_and_motion": "O 45%, In 29%"}, {"frequency_cm-1": 76, "symmetry": "B2", "allowed_in": "Raman and infrared", "gruneisen_parameter": null, "slope_cm-1_per_GPa": null, "kinetic_energy_and_motion": "O 74%; turns HP₂O₈ groups"}, {"frequency_cm-1": 86, "symmetry": "B2", "allowed_in": "Raman and infrared", "gruneisen_parameter": null, "slope_cm-1_per_GPa": null, "kinetic_energy_and_motion": "O 51%, In 25%"}, {"frequency_cm-1": 90, "symmetry": "B1", "allowed_in": "Raman and infrared", "gruneisen_parameter": null, "slope_cm-1_per_GPa": null, "kinetic_energy_and_motion": "O 59%, N 26%"}, {"frequency_cm-1": 106, "symmetry": "B2", "allowed_in": "Raman and infrared", "gruneisen_parameter": null, "slope_cm-1_per_GPa": null, "kinetic_energy_and_motion": "O 74%"}, {"frequency_cm-1": 109, "symmetry": "B2", "allowed_in": "Raman and infrared", "gruneisen_parameter": null, "slope_cm-1_per_GPa": null, "kinetic_energy_and_motion": "In 42%, O 30%, N 18%"}, {"frequency_cm-1": 118, "symmetry": "A2", "allowed_in": "Raman", "gruneisen_parameter": null, "slope_cm-1_per_GPa": null, "kinetic_energy_and_motion": "O 78%; bends HP₂O₈ groups"}, {"frequency_cm-1": 127, "symmetry": "B1", "allowed_in": "Raman and infrared", "gruneisen_parameter": null, "slope_cm-1_per_GPa": null, "kinetic_energy_and_motion": "O 46%, In 24%, P 19%"}, {"frequency_cm-1": 130, "symmetry": "A1", "allowed_in": "Raman and infrared", "gruneisen_parameter": null, "slope_cm-1_per_GPa": null, "kinetic_energy_and_motion": "N 46%, O 26%, H 19%; shifts NH₄ groups"}, {"frequency_cm-1": 135, "symmetry": "A1", "allowed_in": "Raman and infrared", "gruneisen_parameter": null, "slope_cm-1_per_GPa": null, "kinetic_energy_and_motion": "O 55%, In 22%; bends HP₂O₈ groups"}, {"frequency_cm-1": 136, "symmetry": "A2", "allowed_in": "Raman", "gruneisen_parameter": null, "slope_cm-1_per_GPa": null, "kinetic_energy_and_motion": "O 49%, In 37%"}, {"frequency_cm-1": 137, "symmetry": "B1", "allowed_in": "Raman and infrared", "gruneisen_parameter": null, "slope_cm-1_per_GPa": null, "kinetic_energy_and_motion": "O 47%, N 32%, H 15%"}, {"frequency_cm-1": 142, "symmetry": "A2", "allowed_in": "Raman", "gruneisen_parameter": null, "slope_cm-1_per_GPa": null, "kinetic_energy_and_motion": "N 49%, H 23%, O 15%; shifts NH₄ groups"}, {"frequency_cm-1": 151, "symmetry": "B2", "allowed_in": "Raman and infrared", "gruneisen_parameter": null, "slope_cm-1_per_GPa": null, "kinetic_energy_and_motion": "O 50%, N 21%"}, {"frequency_cm-1": 154, "symmetry": "B1", "allowed_in": "Raman and infrared", "gruneisen_parameter": null, "slope_cm-1_per_GPa": null, "kinetic_energy_and_motion": "In 44%, O 24%, P 16%"}, {"frequency_cm-1": 156, "symmetry": "A1", "allowed_in": "Raman and infrared", "gruneisen_parameter": null, "slope_cm-1_per_GPa": null, "kinetic_energy_and_motion": "N 35%, O 34%, H 16%"}, {"frequency_cm-1": 167, "symmetry": "B1", "allowed_in": "Raman and infrared", "gruneisen_parameter": null, "slope_cm-1_per_GPa": null, "kinetic_energy_and_motion": "O 71%"}, {"frequency_cm-1": 175, "symmetry": "A1", "allowed_in": "Raman and infrared", "gruneisen_parameter": null, "slope_cm-1_per_GPa": null, "kinetic_energy_and_motion": "O 74%; bends HP₂O₈ groups"}, {"frequency_cm-1": 179, "symmetry": "B2", "allowed_in": "Raman and infrared", "gruneisen_parameter": null, "slope_cm-1_per_GPa": null, "kinetic_energy_and_motion": "N 38%, O 38%, H 19%"}, {"frequency_cm-1": 182, "symmetry": "A1", "allowed_in": "Raman and infrared", "gruneisen_parameter": null, "slope_cm-1_per_GPa": null, "kinetic_energy_and_motion": "O 41%, N 38%"}, {"frequency_cm-1": 187, "symmetry": "A2", "allowed_in": "Raman", "gruneisen_parameter": null, "slope_cm-1_per_GPa": null, "kinetic_energy_and_motion": "O 80%; bends HP₂O₈ groups"}, {"frequency_cm-1": 193, "symmetry": "B1", "allowed_in": "Raman and infrared", "gruneisen_parameter": null, "slope_cm-1_per_GPa": null, "kinetic_energy_and_motion": "O 57%, N 18%"}, {"frequency_cm-1": 198, "symmetry": "A2", "allowed_in": "Raman", "gruneisen_parameter": null, "slope_cm-1_per_GPa": null, "kinetic_energy_and_motion": "O 58%, N 20%"}, {"frequency_cm-1": 212, "symmetry": "B1", "allowed_in": "Raman and infrared", "gruneisen_parameter": null, "slope_cm-1_per_GPa": null, "kinetic_energy_and_motion": "N 48%, O 27%, H 15%; shifts NH₄ groups"}, {"frequency_cm-1": 214, "symmetry": "A1", "allowed_in": "Raman and infrared", "gruneisen_parameter": null, "slope_cm-1_per_GPa": null, "kinetic_energy_and_motion": "O 60%, N 24%"}, {"frequency_cm-1": 220, "symmetry": "B2", "allowed_in": "Raman and infrared", "gruneisen_parameter": null, "slope_cm-1_per_GPa": null, "kinetic_energy_and_motion": "O 49%, In 29%"}, {"frequency_cm-1": 228, "symmetry": "A2", "allowed_in": "Raman", "gruneisen_parameter": null, "slope_cm-1_per_GPa": null, "kinetic_energy_and_motion": "N 71%, H 19%; shifts NH₄ groups"}, {"frequency_cm-1": 241, "symmetry": "B1", "allowed_in": "Raman and infrared", "gruneisen_parameter": null, "slope_cm-1_per_GPa": null, "kinetic_energy_and_motion": "O 47%, In 31%"}, {"frequency_cm-1": 246, "symmetry": "A1", "allowed_in": "Raman and infrared", "gruneisen_parameter": null, "slope_cm-1_per_GPa": null, "kinetic_energy_and_motion": "N 50%, O 26%, H 16%; shifts NH₄ groups"}, {"frequency_cm-1": 257, "symmetry": "B1", "allowed_in": "Raman and infrared", "gruneisen_parameter": null, "slope_cm-1_per_GPa": null, "kinetic_energy_and_motion": "N 41%, O 26%, H 17%"}, {"frequency_cm-1": 259, "symmetry": "B2", "allowed_in": "Raman and infrared", "gruneisen_parameter": null, "slope_cm-1_per_GPa": null, "kinetic_energy_and_motion": "N 43%, O 29%"}, {"frequency_cm-1": 263, "symmetry": "A2", "allowed_in": "Raman", "gruneisen_parameter": null, "slope_cm-1_per_GPa": null, "kinetic_energy_and_motion": "N 60%, H 19%, O 17%; shifts NH₄ groups"}, {"frequency_cm-1": 302, "symmetry": "B2", "allowed_in": "Raman and infrared", "gruneisen_parameter": null, "slope_cm-1_per_GPa": null, "kinetic_energy_and_motion": "N 53%, H 18%; shifts NH₄ groups"}, {"frequency_cm-1": 305, "symmetry": "A1", "allowed_in": "Raman and infrared", "gruneisen_parameter": null, "slope_cm-1_per_GPa": null, "kinetic_energy_and_motion": "O 80%; bends HP₂O₈ groups"}, {"frequency_cm-1": 316, "symmetry": "A2", "allowed_in": "Raman", "gruneisen_parameter": null, "slope_cm-1_per_GPa": null, "kinetic_energy_and_motion": "O 84%; bends HP₂O₈ groups"}, {"frequency_cm-1": 344, "symmetry": "B1", "allowed_in": "Raman and infrared", "gruneisen_parameter": null, "slope_cm-1_per_GPa": null, "kinetic_energy_and_motion": "O 82%"}, {"frequency_cm-1": 344, "symmetry": "A1", "allowed_in": "Raman and infrared", "gruneisen_parameter": null, "slope_cm-1_per_GPa": null, "kinetic_energy_and_motion": "O 69%; bends HP₂O₈ groups"}, {"frequency_cm-1": 346, "symmetry": "B2", "allowed_in": "Raman and infrared", "gruneisen_parameter": null, "slope_cm-1_per_GPa": null, "kinetic_energy_and_motion": "O 58%, In 15%; stretches In–O"}, {"frequency_cm-1": 349, "symmetry": "A2", "allowed_in": "Raman", "gruneisen_parameter": null, "slope_cm-1_per_GPa": null, "kinetic_energy_and_motion": "O 63%, In 19%; bends HP₂O₈ groups"}, {"frequency_cm-1": 356, "symmetry": "B1", "allowed_in": "Raman and infrared", "gruneisen_parameter": null, "slope_cm-1_per_GPa": null, "kinetic_energy_and_motion": "O 67%, H 19%"}, {"frequency_cm-1": 370, "symmetry": "A1", "allowed_in": "Raman and infrared", "gruneisen_parameter": null, "slope_cm-1_per_GPa": null, "kinetic_energy_and_motion": "O 67%, H 25%; bends HP₂O₈ groups"}, {"frequency_cm-1": 374, "symmetry": "B2", "allowed_in": "Raman and infrared", "gruneisen_parameter": null, "slope_cm-1_per_GPa": null, "kinetic_energy_and_motion": "O 90%; bends HP₂O₈ groups"}, {"frequency_cm-1": 375, "symmetry": "A2", "allowed_in": "Raman", "gruneisen_parameter": null, "slope_cm-1_per_GPa": null, "kinetic_energy_and_motion": "O 74%, H 22%; bends HP₂O₈ groups"}, {"frequency_cm-1": 379, "symmetry": "B1", "allowed_in": "Raman and infrared", "gruneisen_parameter": null, "slope_cm-1_per_GPa": null, "kinetic_energy_and_motion": "H 56%, O 29%"}, {"frequency_cm-1": 386, "symmetry": "A1", "allowed_in": "Raman and infrared", "gruneisen_parameter": null, "slope_cm-1_per_GPa": null, "kinetic_energy_and_motion": "H 48%, O 41%"}, {"frequency_cm-1": 389, "symmetry": "B2", "allowed_in": "Raman and infrared", "gruneisen_parameter": null, "slope_cm-1_per_GPa": null, "kinetic_energy_and_motion": "H 71%, O 19%; turns NH₄ groups"}, {"frequency_cm-1": 407, "symmetry": "A2", "allowed_in": "Raman", "gruneisen_parameter": null, "slope_cm-1_per_GPa": null, "kinetic_energy_and_motion": "H 61%, O 31%; turns NH₄ groups"}, {"frequency_cm-1": 427, "symmetry": "B2", "allowed_in": "Raman and infrared", "gruneisen_parameter": null, "slope_cm-1_per_GPa": null, "kinetic_energy_and_motion": "H 50%, O 49%"}, {"frequency_cm-1": 429, "symmetry": "B1", "allowed_in": "Raman and infrared", "gruneisen_parameter": null, "slope_cm-1_per_GPa": null, "kinetic_energy_and_motion": "O 79%, H 19%; bends HP₂O₈ groups"}, {"frequency_cm-1": 453, "symmetry": "A2", "allowed_in": "Raman", "gruneisen_parameter": null, "slope_cm-1_per_GPa": null, "kinetic_energy_and_motion": "H 92%; turns NH₄ groups"}, {"frequency_cm-1": 456, "symmetry": "B2", "allowed_in": "Raman and infrared", "gruneisen_parameter": null, "slope_cm-1_per_GPa": null, "kinetic_energy_and_motion": "O 53%, H 45%"}, {"frequency_cm-1": 469, "symmetry": "B1", "allowed_in": "Raman and infrared", "gruneisen_parameter": null, "slope_cm-1_per_GPa": null, "kinetic_energy_and_motion": "H 81%, O 17%; turns NH₄ groups"}, {"frequency_cm-1": 474, "symmetry": "A1", "allowed_in": "Raman and infrared", "gruneisen_parameter": null, "slope_cm-1_per_GPa": null, "kinetic_energy_and_motion": "H 95%; turns NH₄ groups"}, {"frequency_cm-1": 509, "symmetry": "B1", "allowed_in": "Raman and infrared", "gruneisen_parameter": null, "slope_cm-1_per_GPa": null, "kinetic_energy_and_motion": "H 86%; turns NH₄ groups"}, {"frequency_cm-1": 510, "symmetry": "A1", "allowed_in": "Raman and infrared", "gruneisen_parameter": null, "slope_cm-1_per_GPa": null, "kinetic_energy_and_motion": "H 72%, O 19%; turns NH₄ groups"}, {"frequency_cm-1": 516, "symmetry": "A2", "allowed_in": "Raman", "gruneisen_parameter": null, "slope_cm-1_per_GPa": null, "kinetic_energy_and_motion": "H 91%; turns NH₄ groups"}, {"frequency_cm-1": 519, "symmetry": "B2", "allowed_in": "Raman and infrared", "gruneisen_parameter": null, "slope_cm-1_per_GPa": null, "kinetic_energy_and_motion": "H 85%; turns NH₄ groups"}, {"frequency_cm-1": 520, "symmetry": "A1", "allowed_in": "Raman and infrared", "gruneisen_parameter": null, "slope_cm-1_per_GPa": null, "kinetic_energy_and_motion": "O 56%, H 22%, P 19%; bends HP₂O₈ groups"}, {"frequency_cm-1": 529, "symmetry": "A2", "allowed_in": "Raman", "gruneisen_parameter": null, "slope_cm-1_per_GPa": null, "kinetic_energy_and_motion": "O 78%, P 20%; bends HP₂O₈ groups"}, {"frequency_cm-1": 533, "symmetry": "B1", "allowed_in": "Raman and infrared", "gruneisen_parameter": null, "slope_cm-1_per_GPa": null, "kinetic_energy_and_motion": "O 59%, P 27%; bends HP₂O₈ groups"}, {"frequency_cm-1": 547, "symmetry": "B2", "allowed_in": "Raman and infrared", "gruneisen_parameter": null, "slope_cm-1_per_GPa": null, "kinetic_energy_and_motion": "O 67%, P 26%; bends HP₂O₈ groups"}, {"frequency_cm-1": 549, "symmetry": "A2", "allowed_in": "Raman", "gruneisen_parameter": null, "slope_cm-1_per_GPa": null, "kinetic_energy_and_motion": "O 66%, P 33%; bends HP₂O₈ groups"}, {"frequency_cm-1": 551, "symmetry": "A1", "allowed_in": "Raman and infrared", "gruneisen_parameter": null, "slope_cm-1_per_GPa": null, "kinetic_energy_and_motion": "O 70%, P 28%; bends HP₂O₈ groups"}, {"frequency_cm-1": 563, "symmetry": "A1", "allowed_in": "Raman and infrared", "gruneisen_parameter": null, "slope_cm-1_per_GPa": null, "kinetic_energy_and_motion": "O 81%; bends HP₂O₈ groups"}, {"frequency_cm-1": 565, "symmetry": "A2", "allowed_in": "Raman", "gruneisen_parameter": null, "slope_cm-1_per_GPa": null, "kinetic_energy_and_motion": "O 77%, P 15%; bends HP₂O₈ groups"}, {"frequency_cm-1": 577, "symmetry": "B2", "allowed_in": "Raman and infrared", "gruneisen_parameter": null, "slope_cm-1_per_GPa": null, "kinetic_energy_and_motion": "O 64%, P 25%; bends HP₂O₈ groups"}, {"frequency_cm-1": 579, "symmetry": "B1", "allowed_in": "Raman and infrared", "gruneisen_parameter": null, "slope_cm-1_per_GPa": null, "kinetic_energy_and_motion": "O 71%, P 23%; bends HP₂O₈ groups"}, {"frequency_cm-1": 641, "symmetry": "B2", "allowed_in": "Raman and infrared", "gruneisen_parameter": null, "slope_cm-1_per_GPa": null, "kinetic_energy_and_motion": "O 83%; bends HP₂O₈ groups"}, {"frequency_cm-1": 664, "symmetry": "B1", "allowed_in": "Raman and infrared", "gruneisen_parameter": null, "slope_cm-1_per_GPa": null, "kinetic_energy_and_motion": "O 87%; bends HP₂O₈ groups"}, {"frequency_cm-1": 666, "symmetry": "A1", "allowed_in": "Raman and infrared", "gruneisen_parameter": null, "slope_cm-1_per_GPa": null, "kinetic_energy_and_motion": "O 74%, P 23%"}, {"frequency_cm-1": 671, "symmetry": "A2", "allowed_in": "Raman", "gruneisen_parameter": null, "slope_cm-1_per_GPa": null, "kinetic_energy_and_motion": "O 75%, P 21%"}, {"frequency_cm-1": 943, "symmetry": "B2", "allowed_in": "Raman and infrared", "gruneisen_parameter": null, "slope_cm-1_per_GPa": null, "kinetic_energy_and_motion": "O 85%; stretches P–O"}, {"frequency_cm-1": 949, "symmetry": "B1", "allowed_in": "Raman and infrared", "gruneisen_parameter": null, "slope_cm-1_per_GPa": null, "kinetic_energy_and_motion": "O 89%; stretches P–O"}, {"frequency_cm-1": 969, "symmetry": "A2", "allowed_in": "Raman", "gruneisen_parameter": null, "slope_cm-1_per_GPa": null, "kinetic_energy_and_motion": "O 89%; stretches P–O"}, {"frequency_cm-1": 974, "symmetry": "A1", "allowed_in": "Raman and infrared", "gruneisen_parameter": null, "slope_cm-1_per_GPa": null, "kinetic_energy_and_motion": "O 89%; stretches P–O"}, {"frequency_cm-1": 1026, "symmetry": "B2", "allowed_in": "Raman and infrared", "gruneisen_parameter": null, "slope_cm-1_per_GPa": null, "kinetic_energy_and_motion": "O 59%, P 40%; stretches P–O antisymmetrically"}, {"frequency_cm-1": 1027, "symmetry": "A1", "allowed_in": "Raman and infrared", "gruneisen_parameter": null, "slope_cm-1_per_GPa": null, "kinetic_energy_and_motion": "O 60%, P 39%; stretches P–O antisymmetrically"}, {"frequency_cm-1": 1029, "symmetry": "A2", "allowed_in": "Raman", "gruneisen_parameter": null, "slope_cm-1_per_GPa": null, "kinetic_energy_and_motion": "O 66%, P 33%; stretches P–O"}, {"frequency_cm-1": 1033, "symmetry": "B1", "allowed_in": "Raman and infrared", "gruneisen_parameter": null, "slope_cm-1_per_GPa": null, "kinetic_energy_and_motion": "O 60%, P 39%; stretches P–O antisymmetrically"}, {"frequency_cm-1": 1039, "symmetry": "A2", "allowed_in": "Raman", "gruneisen_parameter": null, "slope_cm-1_per_GPa": null, "kinetic_energy_and_motion": "O 68%, P 32%; stretches P–O"}, {"frequency_cm-1": 1061, "symmetry": "A1", "allowed_in": "Raman and infrared", "gruneisen_parameter": null, "slope_cm-1_per_GPa": null, "kinetic_energy_and_motion": "O 67%, P 33%; stretches P–O"}, {"frequency_cm-1": 1077, "symmetry": "A1", "allowed_in": "Raman and infrared", "gruneisen_parameter": null, "slope_cm-1_per_GPa": null, "kinetic_energy_and_motion": "O 65%, P 35%; stretches P–O"}, {"frequency_cm-1": 1079, "symmetry": "B2", "allowed_in": "Raman and infrared", "gruneisen_parameter": null, "slope_cm-1_per_GPa": null, "kinetic_energy_and_motion": "O 58%, P 40%; stretches P–O antisymmetrically"}, {"frequency_cm-1": 1090, "symmetry": "B1", "allowed_in": "Raman and infrared", "gruneisen_parameter": null, "slope_cm-1_per_GPa": null, "kinetic_energy_and_motion": "O 58%, P 41%; stretches P–O antisymmetrically"}, {"frequency_cm-1": 1140, "symmetry": "B2", "allowed_in": "Raman and infrared", "gruneisen_parameter": null, "slope_cm-1_per_GPa": null, "kinetic_energy_and_motion": "O 42%, P 29%, H 28%; stretches P–O symmetrically"}, {"frequency_cm-1": 1171, "symmetry": "A2", "allowed_in": "Raman", "gruneisen_parameter": null, "slope_cm-1_per_GPa": null, "kinetic_energy_and_motion": "O 61%, P 37%; stretches P–O antisymmetrically"}, {"frequency_cm-1": 1192, "symmetry": "B1", "allowed_in": "Raman and infrared", "gruneisen_parameter": null, "slope_cm-1_per_GPa": null, "kinetic_energy_and_motion": "H 37%, O 32%, P 30%; stretches P–O symmetrically"}, {"frequency_cm-1": 1347, "symmetry": "A1", "allowed_in": "Raman and infrared", "gruneisen_parameter": null, "slope_cm-1_per_GPa": null, "kinetic_energy_and_motion": "H 94%; bends HP₂O₈ groups"}, {"frequency_cm-1": 1356, "symmetry": "A2", "allowed_in": "Raman", "gruneisen_parameter": null, "slope_cm-1_per_GPa": null, "kinetic_energy_and_motion": "H 93%; bends HP₂O₈ groups"}, {"frequency_cm-1": 1385, "symmetry": "B2", "allowed_in": "Raman and infrared", "gruneisen_parameter": null, "slope_cm-1_per_GPa": null, "kinetic_energy_and_motion": "H 94%; bends HP₂O₈ groups"}, {"frequency_cm-1": 1389, "symmetry": "B1", "allowed_in": "Raman and infrared", "gruneisen_parameter": null, "slope_cm-1_per_GPa": null, "kinetic_energy_and_motion": "H 90%; bends HP₂O₈ groups"}, {"frequency_cm-1": 1432, "symmetry": "A1", "allowed_in": "Raman and infrared", "gruneisen_parameter": null, "slope_cm-1_per_GPa": null, "kinetic_energy_and_motion": "H 88%; bends NH₄ groups"}, {"frequency_cm-1": 1436, "symmetry": "B1", "allowed_in": "Raman and infrared", "gruneisen_parameter": null, "slope_cm-1_per_GPa": null, "kinetic_energy_and_motion": "H 89%; bends NH₄ groups"}, {"frequency_cm-1": 1438, "symmetry": "B2", "allowed_in": "Raman and infrared", "gruneisen_parameter": null, "slope_cm-1_per_GPa": null, "kinetic_energy_and_motion": "H 88%; bends NH₄ groups"}, {"frequency_cm-1": 1449, "symmetry": "A2", "allowed_in": "Raman", "gruneisen_parameter": null, "slope_cm-1_per_GPa": null, "kinetic_energy_and_motion": "H 89%; bends NH₄ groups"}, {"frequency_cm-1": 1461, "symmetry": "B1", "allowed_in": "Raman and infrared", "gruneisen_parameter": null, "slope_cm-1_per_GPa": null, "kinetic_energy_and_motion": "H 88%; bends NH₄ groups"}, {"frequency_cm-1": 1465, "symmetry": "A1", "allowed_in": "Raman and infrared", "gruneisen_parameter": null, "slope_cm-1_per_GPa": null, "kinetic_energy_and_motion": "H 88%; bends NH₄ groups"}, {"frequency_cm-1": 1509, "symmetry": "B2", "allowed_in": "Raman and infrared", "gruneisen_parameter": null, "slope_cm-1_per_GPa": null, "kinetic_energy_and_motion": "H 88%; bends NH₄ groups"}, {"frequency_cm-1": 1511, "symmetry": "A2", "allowed_in": "Raman", "gruneisen_parameter": null, "slope_cm-1_per_GPa": null, "kinetic_energy_and_motion": "H 88%; bends NH₄ groups"}, {"frequency_cm-1": 1529, "symmetry": "A2", "allowed_in": "Raman", "gruneisen_parameter": null, "slope_cm-1_per_GPa": null, "kinetic_energy_and_motion": "H 88%; bends NH₄ groups"}, {"frequency_cm-1": 1530, "symmetry": "B2", "allowed_in": "Raman and infrared", "gruneisen_parameter": null, "slope_cm-1_per_GPa": null, "kinetic_energy_and_motion": "H 88%; bends NH₄ groups"}, {"frequency_cm-1": 1540, "symmetry": "A1", "allowed_in": "Raman and infrared", "gruneisen_parameter": null, "slope_cm-1_per_GPa": null, "kinetic_energy_and_motion": "H 88%; bends NH₄ groups"}, {"frequency_cm-1": 1540, "symmetry": "B1", "allowed_in": "Raman and infrared", "gruneisen_parameter": null, "slope_cm-1_per_GPa": null, "kinetic_energy_and_motion": "H 88%; bends NH₄ groups"}, {"frequency_cm-1": 1720, "symmetry": "B2", "allowed_in": "Raman and infrared", "gruneisen_parameter": null, "slope_cm-1_per_GPa": null, "kinetic_energy_and_motion": "H 100%; bends NH₄ groups"}, {"frequency_cm-1": 1720, "symmetry": "A2", "allowed_in": "Raman", "gruneisen_parameter": null, "slope_cm-1_per_GPa": null, "kinetic_energy_and_motion": "H 100%; bends NH₄ groups"}, {"frequency_cm-1": 1734, "symmetry": "B1", "allowed_in": "Raman and infrared", "gruneisen_parameter": null, "slope_cm-1_per_GPa": null, "kinetic_energy_and_motion": "H 100%; bends NH₄ groups"}, {"frequency_cm-1": 1735, "symmetry": "A1", "allowed_in": "Raman and infrared", "gruneisen_parameter": null, "slope_cm-1_per_GPa": null, "kinetic_energy_and_motion": "H 100%; bends NH₄ groups"}, {"frequency_cm-1": 1739, "symmetry": "B2", "allowed_in": "Raman and infrared", "gruneisen_parameter": null, "slope_cm-1_per_GPa": null, "kinetic_energy_and_motion": "H 100%; bends NH₄ groups"}, {"frequency_cm-1": 1744, "symmetry": "A2", "allowed_in": "Raman", "gruneisen_parameter": null, "slope_cm-1_per_GPa": null, "kinetic_energy_and_motion": "H 100%; bends NH₄ groups"}, {"frequency_cm-1": 1783, "symmetry": "B1", "allowed_in": "Raman and infrared", "gruneisen_parameter": null, "slope_cm-1_per_GPa": null, "kinetic_energy_and_motion": "H 100%; bends NH₄ groups"}, {"frequency_cm-1": 1783, "symmetry": "A1", "allowed_in": "Raman and infrared", "gruneisen_parameter": null, "slope_cm-1_per_GPa": null, "kinetic_energy_and_motion": "H 100%; bends NH₄ groups"}, {"frequency_cm-1": 3027, "symmetry": "A1", "allowed_in": "Raman and infrared", "gruneisen_parameter": null, "slope_cm-1_per_GPa": null, "kinetic_energy_and_motion": "H 93%; stretches N–H"}, {"frequency_cm-1": 3028, "symmetry": "B2", "allowed_in": "Raman and infrared", "gruneisen_parameter": null, "slope_cm-1_per_GPa": null, "kinetic_energy_and_motion": "H 93%; stretches N–H"}, {"frequency_cm-1": 3032, "symmetry": "A2", "allowed_in": "Raman", "gruneisen_parameter": null, "slope_cm-1_per_GPa": null, "kinetic_energy_and_motion": "H 93%; stretches N–H"}, {"frequency_cm-1": 3036, "symmetry": "B1", "allowed_in": "Raman and infrared", "gruneisen_parameter": null, "slope_cm-1_per_GPa": null, "kinetic_energy_and_motion": "H 93%; stretches N–H"}, {"frequency_cm-1": 3210, "symmetry": "B1", "allowed_in": "Raman and infrared", "gruneisen_parameter": null, "slope_cm-1_per_GPa": null, "kinetic_energy_and_motion": "H 93%; stretches N–H antisymmetrically"}, {"frequency_cm-1": 3211, "symmetry": "A1", "allowed_in": "Raman and infrared", "gruneisen_parameter": null, "slope_cm-1_per_GPa": null, "kinetic_energy_and_motion": "H 93%; stretches N–H antisymmetrically"}, {"frequency_cm-1": 3214, "symmetry": "B2", "allowed_in": "Raman and infrared", "gruneisen_parameter": null, "slope_cm-1_per_GPa": null, "kinetic_energy_and_motion": "H 95%; stretches N–H"}, {"frequency_cm-1": 3218, "symmetry": "A2", "allowed_in": "Raman", "gruneisen_parameter": null, "slope_cm-1_per_GPa": null, "kinetic_energy_and_motion": "H 96%; stretches N–H"}, {"frequency_cm-1": 3288, "symmetry": "A1", "allowed_in": "Raman and infrared", "gruneisen_parameter": null, "slope_cm-1_per_GPa": null, "kinetic_energy_and_motion": "H 96%; stretches N–H"}, {"frequency_cm-1": 3288, "symmetry": "B1", "allowed_in": "Raman and infrared", "gruneisen_parameter": null, "slope_cm-1_per_GPa": null, "kinetic_energy_and_motion": "H 96%; stretches N–H"}, {"frequency_cm-1": 3294, "symmetry": "B2", "allowed_in": "Raman and infrared", "gruneisen_parameter": null, "slope_cm-1_per_GPa": null, "kinetic_energy_and_motion": "H 94%; stretches N–H"}, {"frequency_cm-1": 3309, "symmetry": "A2", "allowed_in": "Raman", "gruneisen_parameter": null, "slope_cm-1_per_GPa": null, "kinetic_energy_and_motion": "H 93%; stretches N–H antisymmetrically"}, {"frequency_cm-1": 3338, "symmetry": "B2", "allowed_in": "Raman and infrared", "gruneisen_parameter": null, "slope_cm-1_per_GPa": null, "kinetic_energy_and_motion": "H 91%; stretches N–H antisymmetrically"}, {"frequency_cm-1": 3338, "symmetry": "A2", "allowed_in": "Raman", "gruneisen_parameter": null, "slope_cm-1_per_GPa": null, "kinetic_energy_and_motion": "H 91%; stretches N–H antisymmetrically"}, {"frequency_cm-1": 3339, "symmetry": "B1", "allowed_in": "Raman and infrared", "gruneisen_parameter": null, "slope_cm-1_per_GPa": null, "kinetic_energy_and_motion": "H 91%; stretches N–H antisymmetrically"}, {"frequency_cm-1": 3342, "symmetry": "A1", "allowed_in": "Raman and infrared", "gruneisen_parameter": null, "slope_cm-1_per_GPa": null, "kinetic_energy_and_motion": "H 91%; stretches N–H antisymmetrically"}], "bulk_modulus_GPa": 82, "percent_change_of_axes_for_1_percent_of_volume": {"a": 0.15, "b": 0.5, "c": 0.35}}, "structure": {"cell": {"a": 9.055, "b": 17.662, "c": 9.842}, "sites": [["N", "16b", 0.0759, 0.101, 0], ["H", "8a", 0, 0, 0.7196], ["H", "16b", 0.0233, 0.3743, 0.5242], ["H", "16b", 0.0739, 0.0763, 0.905], ["H", "16b", 0.1606, 0.1395, -0.0059], ["H", "16b", 0.1474, 0.3107, 0.3232], ["In", "8a", 0, 0, 0.3567], ["P", "16b", 0.0339, 0.2989, 0.8758], ["O", "16b", 0.019, 0.1218, 0.3393], ["O", "16b", 0.0775, 0.2522, 0.751], ["O", "16b", 0.0806, 0.0538, 0.7248], ["O", "16b", 0.0905, 0.247, 0.4444]], "relaxed_in": "r²SCAN", "starting_structure": "a calculated one from the Materials Project"}, "ground_state": {"method": "r²SCAN", "program": "dft", "energy_above_hull_meV_per_atom": 0, "magnetic_order": "none"}, "notes_on_the_results": {"notes": ["An imaginary frequency means that in r²SCAN the crystal would distort along that vibration. Moving the atoms along the vibration at 488i cm⁻¹ would lower the space group to Cc.", "No shift counts as a value, since the structure is unstable as calculated.", "Its harmonic spectrum, by frozen waves, has a mode of 486i cm⁻¹ at Γ, so the crystal may distort at 0 K, and all of this is for the undistorted structure."]}, "run_times": {"this_property": ["r²SCAN relaxation in a fixed cell, 8 runs (44 atoms, 135 k-points): from 26 s (1 step) to 60 s (6 steps) on 16 vCPUs (AMD EPYC), summing to 6.0 min.", "r²SCAN DFPT Γ-point phonons with their ground state, 3 runs (44 atoms, 32 k-points): 88 s to 3.8 min each on 16 vCPUs (Intel Xeon), summing to 8.3 min.", "Together these used 3.8 vCPU-hours."]}}